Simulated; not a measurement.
{"formula": "Co9Se8", "space_group": "Fm-3m", "property": "phonon-limited electrical resistivity", "method": {"name": "An attempt at harmonic phonons and their coupling to each spin's electrons by linear response in PBEsol, without spin–orbit coupling", "program": "dft", "known_error": "It leaves out magnons and disorder of the spins, and in our tests it gave 0.24 to 0.79 times the measured resistivities of seven magnets that are ordered at 300 K, and Fe's current a polarisation of 21%, against 77% measured in a film (arXiv:2412.20531)."}, "notes": ["It's in PBEsol since we don't run r²SCAN's linear response on magnets.", "The remaining notes are on the crystal's structure and ground state.", "r²SCAN can give a metal moments that are too large, or that the real one lacks, and can choose the wrong order.", "r²SCAN puts the magnetic metals Cr, Fe and Co too low in energy beside many of their compounds, so this crystal's energy above the hull may be too high."], "caution": "The crystal's structure or ground state is in some doubt; see the notes after the results.", "values": {"resistivity_300K_microohm_cm": null}, "structure": {"cell": {"a": 10.42}, "sites": [["Co", "4a", 0, 0, 0], ["Co", "32f", 0.378, 0.378, 0.378], ["Se", "8c", 0.25, 0.25, 0.25], ["Se", "24e", 0.2358, 0, 0]], "relaxed_in": "r²SCAN", "starting_structure": "a calculated one from the Materials Project"}, "ground_state": {"method": "r²SCAN", "program": "dft", "energy_above_hull_meV_per_atom": 88, "magnetic_order": "ferrimagnetic", "kind_of_order_is_decided_in_this_method": false}, "notes_on_the_results": {"notes": ["No value is given. PBEsol loses its moments, so the response would be of another state than the ground state's. Either state may be the real one.", "The remaining notes are on the crystal's structure and ground state.", "The magnetic order is undecided, since the lowest states are too close to rank with confidence.", "In its magnetic order, a distortion strains the crystal by up to 0.5% and shifts atoms by up to 0.02 Å, which is averaged out in the structure that is given."]}, "run_times": {"this_property": ["PBEsol single point, 2 runs (17 atoms): 17 s (3×3×3 k-mesh, spin-polarised) and 23 s (7×7×7 k-mesh) on 4 vCPUs (Intel Xeon).", "PBEsol single point (17 atoms, 7×7×7 k-mesh, spin-polarised): 17 s on 16 vCPUs (AMD EPYC).", "PBEsol relaxation (17 atoms, 5×5×5 k-mesh, 7 steps): 19 s on 16 vCPUs (Intel Xeon).", "Together these used 12 vCPU-minutes."]}}